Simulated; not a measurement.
{"formula": "Ba3InAlSi2", "space_group": "Imm2", "property": "relaxed structure and formation energy", "method": {"name": "r²SCAN", "program": "dft", "known_error": "On alloys and other crystals with few anions or none in our tests, it missed measured formation enthalpies by 0.05 eV per atom and volumes by 1.5% on average. Its competing phases and elements may have used any of our builds. Put on one zero, their energies agreed within 0.13 meV per atom in nine of ten, but about one magnetic run in fifty ended in another state."}, "notes": ["A learned potential took the relaxation's first steps, and DFT finished it. No distortion of lower symmetry was looked for, except any that an order of spins or orbitals brings, so the crystal may be unstable against one.", "The hull is built from a list of measured and predicted phases of these elements, in the same method. Most of those were relaxed by a learned potential and then loosely by DFT, which in a few left the potential's cell as it was.", "The states at the Fermi level are averaged over about 0.1 eV.", "A label such as Ba1 counts that element's sites, in the structure's order.", "Our list of phases has no other structure of this formula, so none was compared."], "structure": {"cell": {"a": 4.387, "b": 5.163, "c": 20.283}, "sites": [["Ba", "2a", 0, 0, 0], ["Ba", "2a", 0, 0, 0.3703], ["Ba", "2b", 0, 0.5, 0.6828], ["In", "2b", 0, 0.5, 0.2485], ["Al", "2b", 0, 0.5, 0.116], ["Si", "2a", 0, 0, 0.5507], ["Si", "2a", 0, 0, 0.8242]], "relaxed_in": "r²SCAN", "before_relaxation": {"source": "a calculated one from the Open Quantum Materials Database", "space_group": "Imm2", "cell": {"a": 4.396, "b": 5.146, "c": 20.416}, "sites": [["Ba", "2a", 0, 0, 0], ["Ba", "2a", 0, 0, 0.3709], ["Ba", "2b", 0, 0.5, 0.6819], ["In", "2b", 0, 0.5, 0.2488], ["Al", "2b", 0, 0.5, 0.1153], ["Si", "2a", 0, 0, 0.55], ["Si", "2a", 0, 0, 0.8253]]}}, "values": {"formation_energy_eV_per_atom": -0.491, "energy_above_hull_meV_per_atom": 31, "cohesive_energy_eV_per_atom": 3.55, "band_gap_eV": 0.0, "states_at_fermi_level_per_eV_per_atom": 0.39, "unenhanced_sommerfeld_coefficient_mJ_per_K2_per_mol_of_atoms": 0.93, "density_g_per_cm3": 4.41, "volume_Å3_per_atom": 32.82, "magnetic_order": "none", "dimensions_of_bonding": 3, "is_polar": true, "nearest_neighbours_Å": {"Al–Si": 2.56, "In–Si": 2.68, "Ba–Al": 3.49, "Ba–Si": 3.51, "Ba–In": 3.57}, "neighbours": {"Ba1": "2 Al at 3.49 Å, 5 Si (4 at 3.54 and 1 at 3.56 Å) and 8 Ba (4 at 4.29, 2 at 4.31 and 2 at 4.39 Å)", "Ba2": "5 Si (4 at 3.51 and 1 at 3.66 Å), 2 In at 3.57 Å and 8 Ba (4 at 4.29 and 4 at 4.39 Å)", "Ba3": "4 In at 3.64 Å, 4 Al at 3.65 Å, 4 Si (2 at 3.72 and 2 at 3.86 Å) and 6 Ba (2 at 4.31 and 4 at 4.39 Å)", "In": "2 Si at 2.68 Å, 1 Al at 2.69 Å and 6 Ba (2 at 3.57 and 4 at 3.64 Å)", "Al": "2 Si at 2.56 Å, 1 In at 2.69 Å and 6 Ba (2 at 3.49 and 4 at 3.65 Å)", "Si1": "2 Al at 2.56 Å (118° apart) and 7 Ba (4 at 3.54, 1 at 3.66 and 2 at 3.72 Å)", "Si2": "2 In at 2.68 Å (110° apart) and 7 Ba (4 at 3.51, 1 at 3.56 and 2 at 3.86 Å)"}, "lowest_mixture_of_other_formulas": [{"formula": "Ba3Al2Si2", "space_group": "Immm", "share_of_atoms": 0.5, "formation_energy_eV_per_atom": -0.46, "structure_is_from": "the Materials Project"}, {"formula": "BaSi", "space_group": "Cmcm", "share_of_atoms": 0.286, "formation_energy_eV_per_atom": -0.531, "structure_is_from": "the Materials Project"}, {"formula": "BaIn2", "space_group": "Imma", "share_of_atoms": 0.214, "formation_energy_eV_per_atom": -0.655, "structure_is_from": "the Materials Project"}], "energy_above_that_mixture_meV_per_atom": 31}, "notes_on_the_results": {"notes": ["The formation energy is relative to bcc Ba, tetragonal In, fcc Al and diamond Si.", "No lower state came from starting with parallel or opposed spins."]}, "run_times": {"relaxation_and_ground_state": ["The learned potential PET-MAD, first guess at the structure, which DFT may not use (7 atoms): 19 s on 4 vCPUs (AMD EPYC).", "r²SCAN single point, 9 runs (7 atoms): from 8 s (200 k-points, light settings) to 33 s (48 k-points, spin-polarised) on 4 vCPUs (AMD EPYC), summing to 2.8 min.", "r²SCAN single point, 4 runs (14 atoms, spin-polarised, light settings): from 11 s (98 k-points) to 23 s (100 k-points) on 16 vCPUs (AMD EPYC), summing to 69 s.", "r²SCAN relaxation (7 atoms, 160 k-points, 6 steps): 12 s on 16 vCPUs (AMD EPYC).", "r²SCAN single point with band energies (7 atoms, 200 k-points, bands at 220 k-points): 13 s on 16 vCPUs (AMD EPYC).", "Together these used 38 vCPU-minutes."]}}